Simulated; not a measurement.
{"formula": "Na6LiCd", "space_group": "C2/m", "property": "relaxed structure and formation energy", "method": {"name": "r²SCAN", "program": "dft", "known_error": "On alloys and other crystals with few anions or none in our tests, it missed measured formation enthalpies by 0.05 eV per atom and volumes by 1.5% on average. Its competing phases and elements may have used any of our builds. Put on one zero, their energies agreed within 0.13 meV per atom in nine of ten, but about one magnetic run in fifty ended in another state."}, "notes": ["The hull is built from a list of measured and predicted phases of these elements, in the same method. Most of those were relaxed by a learned potential and then loosely by DFT, which in a few left the potential's cell as it was.", "The states at the Fermi level are averaged over about 0.1 eV.", "A label such as Na1 counts that element's sites, in the structure's order.", "The formation energy is relative to bcc Na, bcc Li and hcp Cd.", "Our list of phases has no other structure of this formula, so none was compared."], "values": {"formation_energy_eV_per_atom": -0.005, "energy_above_hull_meV_per_atom": 61, "cohesive_energy_eV_per_atom": 1.14, "band_gap_eV": 0.0, "states_at_fermi_level_per_eV_per_atom": 0.45, "unenhanced_sommerfeld_coefficient_mJ_per_K2_per_mol_of_atoms": 1.07, "density_g_per_cm3": 1.68, "volume_Å3_per_atom": 31.79, "magnetic_order": "none", "dimensions_of_bonding": 3, "is_polar": false, "nearest_neighbours_Å": {"Na–Cd": 3.3, "Na–Li": 3.3, "Na–Na": 3.58}, "neighbours": {"Na1": "2 Li at 3.30 and 3.31 Å, 2 Cd at 3.31 Å and 8 Na (4 at 3.58, 3 at 3.80 and 1 at 3.82 Å)", "Na2": "12 Na at 3.58 to 3.82 Å [cuboctahedron]", "Na3": "2 Cd at 3.30 and 3.31 Å, 2 Li at 3.31 Å and 8 Na at 3.58 to 3.81 Å", "Li": "8 Na (2 at 3.30 and 6 at 3.31 Å) and 4 Cd at 3.58 Å [cuboctahedron]", "Cd": "8 Na (2 at 3.30 and 6 at 3.31 Å) and 4 Li at 3.58 Å [cuboctahedron]"}, "lowest_mixture_of_other_formulas": [{"formula": "Na", "share_of_atoms": 0.75}, {"formula": "LiCd", "space_group": "Fd-3m", "share_of_atoms": 0.25, "formation_energy_eV_per_atom": -0.262, "structure_is_from": "the Materials Project"}], "energy_above_that_mixture_meV_per_atom": 61}, "structure": {"cell": {"a": 20.496, "b": 5.06, "c": 5.056, "beta": 104.1}, "sites": [["Na", "4i", 0.1071, 0, 0.6065], ["Na", "4i", 0.2504, 0, 0.2503], ["Na", "4i", 0.3928, 0, 0.8936], ["Li", "2a", 0, 0, 0], ["Cd", "2d", 0, 0.5, 0.5]], "relaxed_in": "r²SCAN", "before_relaxation": {"source": "a calculated one from the Alexandria database", "space_group": "C2/m", "cell": {"a": 21.695, "b": 4.843, "c": 4.857, "beta": 102.47}, "sites": [["Na", "4i", 0.11, 0, 0.6103], ["Na", "4i", 0.2491, 0, 0.2487], ["Na", "4i", 0.39, 0, 0.8901], ["Li", "2a", 0, 0, 0], ["Cd", "2d", 0, 0.5, 0.5]]}}, "notes_on_the_results": {"notes": ["DFT reaches this structure both by itself and after a learned potential has taken the relaxation's first steps. No distortion of lower symmetry was looked for, except any that an order of spins or orbitals brings, so the crystal may be unstable against one.", "The crystal's structure is within 0.1 Å of space group I4/mmm.", "No moments survive from a start with parallel spins."]}, "run_times": {"relaxation_and_ground_state": ["The learned potential PET-MAD, first guess at the structure, which DFT may not use (8 atoms): 15 s on 4 vCPUs (AMD EPYC).", "r²SCAN single point, 4 runs (8 atoms): from 6 s (128 k-points, light settings) to 15 s (48 k-points, spin-polarised) on 4 vCPUs (AMD EPYC), summing to 46 s.", "r²SCAN relaxation, 3 runs (8 atoms): from 10 s (160 k-points, 8 steps) to 21 s (360 k-points, 6 steps) on 16 vCPUs, summing to 41 s.", "r²SCAN relaxation, 4 runs (8 atoms): from 6 s (60 k-points, 2 steps) to 19 s (60 k-points, 13 steps) on 4 vCPUs (AMD EPYC), summing to 48 s.", "r²SCAN single point with band energies (8 atoms, 192 k-points, bands at 222 k-points): 8 s on 16 vCPUs (Intel Xeon).", "Together these used 20 vCPU-minutes."]}}